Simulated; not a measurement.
{"reaction": "Hf(OtBu)4 → Hf(OH)(OtBu)3 + Me2C=CH2", "what": "Loss of an alkene from OtBu in tetrakis(tert-butoxo)hafnium, in the gas", "ligands": {"OtBu": "tert-butoxo", "OH": "hydroxo"}, "about": "Each species is calculated as one uncharged molecule in vacuum, in its lowest form found, whatever its form in a real solid, liquid or vapour. Molecules are chosen to fill series, and some have never been made.", "series": ["Loss of an alkene from OtBu in M(OtBu)4, in the gas", "Loss of an alkene from X in HfX4, in the gas", "Loss of an alkene from OtBu in Hf(OtBu)3Z, in the gas", "Loss of an alkene from OtBu in Hf(OtBu)Z3, in the gas"], "method": {"program": "The DFT code, in Gaussian basis sets, with all electrons and scalar relativity (X2C).", "structures": "Shapes, conformers and spins were searched with the learned potential OrbMol-v2. The lowest few of each spin were then relaxed in PBE0-D3(BJ), which also gave the harmonic vibrations. That used x2c-TZVPPall on C and H, and the energies' basis on other atoms.", "energies": "Single points on those structures, each with a search for lower electronic states, in x2c-TZVPPall (quadruple zeta from K on) with added diffuse functions, and with no counterpoise correction. Open shells are unrestricted, and so is a singlet where that lowers it. Each species has the spin that is lowest in ωB97M-V, which is the main method. ωB97M(2) is a double hybrid.", "thermal_terms": "An ideal gas at 1 bar, of rigid rotors with PBE0-D3(BJ)'s unscaled harmonic vibrations. The entropy of modes under about 100 cm⁻¹ is damped by Grimme's formula. Only one conformer counts, so entropies and free energies of floppy molecules are rough. All the methods share these terms, and the spin–orbit shift.", "charges_and_bond_orders": "Intrinsic charges and spin populations come from the DFT code's own form of intrinsic atomic orbitals, and bond orders are Wiberg–Mayer indices in similar orbitals.", "spin_orbit_coupling": "Its shift is that of self-consistent two-component PBE0, in a triple-zeta basis with spin–orbit core potentials on heavy atoms. A light degenerate radical has its first-order lowering instead, and a free F, Cl or Br atom has its hydride's shift plus that lowering (an atom's from the DFT code's built-in PBE atom)."}, "check_against_measurements": "This kind of step is unchecked, as the check had no such case. On 16 measured enthalpies of reductive elimination (of H2, CH4, SiH4 or a halogen, mostly from groups 13 and 14), ωB97M-V is off by a mean of 11 kJ/mol (3.7%), and passes the marks that were set beforehand.", "check_of_the_search": "Of 139 random reactions that were searched again, with 2.5 times the effort and other random starts, 0 of 263 species and 2 of 32 saddles came out over 4 kJ/mol lower. The largest fall in a barrier was 41 kJ/mol (13%). The reaction enthalpies moved by a mean of 0.1 kJ/mol (0.04%). That leaves out 1 whose repeat hadn't ended.", "products_less_reactants": {"enthalpy_at_298_K_kJ_per_mol": {"ωB97M-V": 72.7, "PBE0-D3(BJ)": 78.1, "r²SCAN-D4": 74.5, "ωB97M(2)": 78.2}, "agreement": "The 4 values agree on its sign. They span 6 kJ/mol, or 8% of ωB97M-V's.", "its_parts_kJ_per_mol": {"ωB97M-V electronic energy": 83.7, "spin–orbit shift": 0.0, "PBE0-D3(BJ) zero-point energy": -13.3, "heating to 298 K": 2.3}, "PBE0-D3(BJ)_entropy_at_298_K_J_per_mol_K": 178, "ωB97M-V_Gibbs_energy_at_1_bar_kJ_per_mol": {"298 K": 20, "500 K": -19, "700 K": -58}, "D3(BJ)_dispersion's_part_of_PBE0's_value_kJ_per_mol": 14.5}, "barrier": {"path": "One step, in the reactant's spin, in which a hydrogen moves from the alkyl group's second carbon to the ligand's donor atom, whose bond to that group breaks. No other mechanism was searched, and one may be faster.", "search": "It's the lowest found in 48 tries with the learned potential OrbMol-v2, refined in PBE0-D3(BJ). Only the potential's own saddle, which lies close by, was followed downhill to both sides.", "check_against_measurements": "This kind of step is unchecked, as the check had no such case. A check on 9 measured activation energies (of β-hydride elimination from alkyls of B, Al and Ga, and of the decay of SiH4, Si2H6 and GeH4) missed its marks, as only 5 gave a saddle in PBE0. With ωB97M-V added for such saddles, 9 of the same cases give one, and ωB97M-V is off by a mean of 10 kJ/mol (6.3%), and most on Si2H6, whose saddle lies under its products. Its changes between like molecules are 83% off, and too few are clear for a verdict.", "from_the_separate_reactants_to_the_saddle_without_tunnelling": {"enthalpy_at_298_K_kJ_per_mol": {"ωB97M-V": 251.5, "PBE0-D3(BJ)": 246.0, "r²SCAN-D4": 226.6, "ωB97M(2)": 252.1}, "agreement": "The 4 values agree on its sign. They span 26 kJ/mol, or 10% of ωB97M-V's.", "its_parts_kJ_per_mol": {"ωB97M-V electronic energy": 270.4, "spin–orbit shift": -0.2, "PBE0-D3(BJ) zero-point energy": -18.0, "heating to 298 K": -0.6}, "PBE0-D3(BJ)_entropy_at_298_K_J_per_mol_K": -20, "ωB97M-V_Gibbs_energy_at_1_bar_kJ_per_mol": {"298 K": 258, "500 K": 261, "700 K": 265}, "D3(BJ)_dispersion's_part_of_PBE0's_value_kJ_per_mol": -7.8}, "saddle_in_PBE0-D3(BJ)": {"imaginary_wavenumber_cm⁻¹": 1486, "breaking": [{"bond": "C–H", "length_Å": 1.245, "order": 0.51}, {"bond": "O–C", "length_Å": 2.177, "order": 0.25}], "forming": [{"bond": "O–H", "length_Å": 1.433, "order": 0.25}], "moving_hydrogen's_intrinsic_charge_e": 0.33, "centre's_intrinsic_charge_e": 1.5, "atoms_Å": "Hf 0.000 0.000 0.000; C 1.482 -3.801 -0.347; C 2.009 -2.482 -0.896; C 2.187 -2.569 -2.407; C 3.330 -2.118 -0.228; O 1.077 -1.478 -0.619; H 1.323 -3.721 0.730; H 0.527 -4.047 -0.815; H 2.182 -4.617 -0.537; H 2.549 -1.616 -2.797; H 1.232 -2.796 -2.883; H 2.903 -3.348 -2.677; H 3.194 -2.040 0.853; H 3.683 -1.154 -0.599; H 4.096 -2.870 -0.427; C -3.718 -0.795 0.636; C -3.193 -0.006 1.772; C -3.052 -0.591 3.052; C -3.099 1.463 1.605; O -1.087 -0.471 1.477; H -3.302 -0.454 -0.312; H -3.535 -1.859 0.772; H -4.804 -0.637 0.615; H -3.502 -1.565 3.208; H -3.037 0.075 3.907; H -1.889 -0.744 2.634; H -2.450 1.908 2.356; H -4.110 1.865 1.750; H -2.764 1.733 0.605; C 2.894 1.892 1.993; C 1.724 2.500 1.230; C 2.211 3.607 0.305; C 0.681 3.039 2.202; O 1.138 1.501 0.444; H 2.540 1.093 2.647; H 3.401 2.641 2.606; H 3.616 1.468 1.294; H 1.372 4.019 -0.260; H 2.939 3.209 -0.404; H 2.680 4.417 0.868; H 1.101 3.813 2.848; H 0.303 2.228 2.828; H -0.158 3.469 1.648; C -1.847 2.642 -2.400; C -1.388 1.204 -2.609; C -0.018 1.183 -3.279; C -2.399 0.440 -3.454; O -1.304 0.579 -1.352; H -2.823 2.658 -1.910; H -1.931 3.176 -3.349; H -1.134 3.172 -1.766; H 0.709 1.725 -2.667; H -0.048 1.652 -4.265; H 0.327 0.154 -3.398; H -3.375 0.441 -2.963; H -2.510 0.889 -4.443; H -2.077 -0.595 -3.576"}}, "rates": {"method": "Transition-state theory for this one path, with no tunnelling or recrossing. It's capped where the step or its reverse would outrun the collisions of hard spheres 5 Å across. It's the forward rate alone, in the high-pressure limit, so a small molecule at a reactor's pressure can be far slower, and a surface far faster. The rates aren't checked against measurements, and an error of 10 kJ/mol changes one 8-fold at 300 °C. The methods share their entropies, whose error can be tenfold too, and isn't in the spread.", "200 °C": {"log10_of_the_rate_per_s": {"ωB97M-V": -15.8, "PBE0-D3(BJ)": -15.2, "r²SCAN-D4": -13.0, "ωB97M(2)": -15.9}, "spread_across_methods_in_powers_of_ten": 2.8, "in_ωB97M-V": {"set_by": "the saddle", "ΔH_kJ_per_mol": 252, "log10_of_the_prefactor_of_exp(−ΔH/RT)_per_s": 12.0}}, "300 °C": {"log10_of_the_rate_per_s": {"ωB97M-V": -10.9, "PBE0-D3(BJ)": -10.4, "r²SCAN-D4": -8.6, "ωB97M(2)": -10.9}, "spread_across_methods_in_powers_of_ten": 2.3, "in_ωB97M-V": {"set_by": "the saddle", "ΔH_kJ_per_mol": 252, "log10_of_the_prefactor_of_exp(−ΔH/RT)_per_s": 12.1}}, "400 °C": {"log10_of_the_rate_per_s": {"ωB97M-V": -7.4, "PBE0-D3(BJ)": -6.9, "r²SCAN-D4": -5.4, "ωB97M(2)": -7.4}, "spread_across_methods_in_powers_of_ten": 2.0, "in_ωB97M-V": {"set_by": "the saddle", "ΔH_kJ_per_mol": 252, "log10_of_the_prefactor_of_exp(−ΔH/RT)_per_s": 12.2}}}, "species": [{"species": "Hf(OtBu)4", "name": "tetrakis(tert-butoxo)hafnium", "formula": "C16H36HfO4", "spin": "singlet", "starts_relaxed": {"by the learned potential": 48, "by DFT, until clearly higher": 2}, "in_PBE0-D3(BJ)": {"bonds_to_the_centre": [{"ligand": "OtBu", "count": 4, "distances_Å": {"Hf–O": 1.914}, "bond_order": 0.98, "relaxed_force_constant_N_per_m": 406, "ligand's_intrinsic_charge_e": -0.38}], "angles_degrees": {"O–Hf–O": [109, 110]}, "centre's_charge_e": {"intrinsic": 1.53, "Bader": 2.68}, "dipole_moment_D": 0.4, "highest_filled_level_eV": -7.34, "orbital_gap_eV": 6.98, "zero_point_energy_kJ_per_mol": 1314.9, "entropy_at_298_K_J_per_mol_K": 841, "strongest_harmonic_infrared_bands_[cm⁻¹,km/mol]": [[1078, 1218], [1232, 1232], [3045, 191], [3130, 214], [3134, 421]], "atoms_Å": "Hf 0.000 0.000 0.000; C 1.222 -3.843 0.544; C 1.893 -2.708 -0.216; C 2.101 -3.090 -1.675; C 3.221 -2.341 0.434; O 1.053 -1.589 -0.169; H 1.047 -3.549 1.581; H 0.259 -4.082 0.089; H 1.841 -4.742 0.538; H 2.556 -2.261 -2.220; H 1.142 -3.322 -2.143; H 2.751 -3.963 -1.765; H 3.061 -2.038 1.471; H 3.682 -1.507 -0.098; H 3.912 -3.185 0.422; C -3.857 -0.932 1.239; C -2.553 -0.692 1.987; C -2.130 -1.948 2.737; C -2.697 0.480 2.948; O -1.559 -0.377 1.051; H -4.135 -0.040 0.674; H -3.741 -1.760 0.537; H -4.668 -1.173 1.929; H -2.882 -2.241 3.472; H -1.186 -1.775 3.258; H -1.989 -2.774 2.037; H -1.748 0.670 3.454; H -3.459 0.279 3.703; H -2.979 1.382 2.402; C 3.173 1.694 1.872; C 1.826 2.311 1.518; C 2.011 3.485 0.566; C 1.094 2.753 2.777; O 1.050 1.339 0.875; H 3.031 0.835 2.531; H 3.816 2.416 2.378; H 3.679 1.351 0.968; H 1.041 3.902 0.291; H 2.513 3.155 -0.345; H 2.610 4.274 1.026; H 1.660 3.517 3.315; H 0.944 1.901 3.443; H 0.116 3.163 2.519; C -0.053 0.164 -4.022; C -0.754 1.090 -3.037; C -2.258 1.088 -3.280; C -0.198 2.504 -3.146; O -0.516 0.620 -1.740; H 1.021 0.152 -3.827; H -0.215 0.489 -5.052; H -0.432 -0.854 -3.916; H -2.654 0.077 -3.172; H -2.495 1.449 -4.282; H -2.756 1.731 -2.552; H 0.874 2.503 -2.943; H -0.361 2.916 -4.144; H -0.684 3.156 -2.418"}}, {"species": "Hf(OH)(OtBu)3", "name": "tris(tert-butoxo)(hydroxo)hafnium", "formula": "C12H28HfO4", "spin": "singlet", "starts_relaxed": {"by the learned potential": 48, "by DFT, until clearly higher": 2}, "in_PBE0-D3(BJ)": {"bonds_to_the_centre": [{"ligand": "OH", "count": 1, "distances_Å": {"Hf–O": 1.943}, "bond_order": 0.94, "relaxed_force_constant_N_per_m": 274, "ligand's_intrinsic_charge_e": -0.43}, {"ligand": "OtBu", "count": 3, "distances_Å": {"Hf–O": 1.914}, "bond_order": 0.98, "relaxed_force_constant_N_per_m": 373, "ligand's_intrinsic_charge_e": -0.38}], "angles_degrees": {"O–Hf–O": [108, 109, 110, 111]}, "centre's_charge_e": {"intrinsic": 1.56, "Bader": 2.69}, "dipole_moment_D": 1.34, "highest_filled_level_eV": -7.42, "orbital_gap_eV": 7.07, "zero_point_energy_kJ_per_mol": 1018.3, "entropy_at_298_K_J_per_mol_K": 730, "strongest_harmonic_infrared_bands_[cm⁻¹,km/mol]": [[1073, 770], [1228, 676], [1269, 227], [3134, 326], [4025, 166]], "atoms_Å": "Hf 0.000 0.000 0.000; O -1.926 -0.114 0.226; H -2.789 0.109 -0.105; C 1.125 -0.644 3.971; C 1.700 -1.051 2.622; C 3.075 -0.428 2.418; C 1.781 -2.568 2.510; O 0.843 -0.579 1.618; H 1.049 0.443 4.034; H 0.126 -1.066 4.094; H 1.755 -0.997 4.789; H 3.778 -0.765 3.183; H 3.473 -0.705 1.439; H 3.005 0.660 2.467; H 2.438 -2.984 3.276; H 0.788 -3.006 2.628; H 2.168 -2.853 1.530; C 2.249 3.262 0.348; C 1.216 2.975 -0.733; C 1.896 2.781 -2.082; C 0.193 4.100 -0.807; O 0.542 1.790 -0.401; H 1.760 3.362 1.318; H 2.793 4.185 0.137; H 2.969 2.443 0.408; H 1.154 2.541 -2.846; H 2.612 1.959 -2.028; H 2.429 3.684 -2.387; H -0.311 4.212 0.154; H 0.670 5.048 -1.062; H -0.559 3.875 -1.565; C 1.080 -1.258 -3.754; C 1.298 -1.873 -2.379; C 0.777 -3.302 -2.341; C 2.774 -1.833 -2.007; O 0.580 -1.117 -1.440; H 0.017 -1.264 -4.003; H 1.619 -1.814 -4.524; H 1.430 -0.224 -3.763; H -0.289 -3.320 -2.575; H 1.302 -3.931 -3.063; H 0.916 -3.727 -1.345; H 3.136 -0.803 -2.011; H 2.921 -2.246 -1.007; H 3.375 -2.412 -2.710"}}, {"species": "Me2C=CH2", "name": "isobutene", "formula": "C4H8", "smiles": "C=C(C)C", "spin": "singlet"}], "run_times": ["search over shapes, conformers and spins, with the learned potential OrbMol-v2, 3 runs (12 to 57 atoms): 18 to 777 s each on 4 vCPUs (AMD EPYC, Intel Xeon).", "PBE0-D3(BJ) relaxations and vibrations, in the DFT code, 2 runs (45 to 57 atoms): 646 to 960 s each on 32 vCPUs (AMD EPYC).", "single points in four functionals, with PBE0's charges and bond orders, in the DFT code, 3 runs (45 to 57 atoms): 128 to 280 s each on 32 vCPUs (AMD EPYC).", "PBE0-D3(BJ) relaxations and vibrations, in the DFT code (12 atoms): 16 s on 4 vCPUs (AMD EPYC).", "single points in four functionals, with PBE0's charges and bond orders, in the DFT code (12 atoms): 53 s on 4 vCPUs (AMD EPYC).", "PBE0 single points without and with spin–orbit coupling, in the DFT code, 3 runs (45 to 57 atoms): 22 to 39 s each on 16 vCPUs (AMD EPYC).", "PBE0 single points without and with spin–orbit coupling, in the DFT code (12 atoms): 4 s on 4 vCPUs (AMD EPYC).", "search for the saddle point, with the learned potential OrbMol-v2 (57 atoms): 1,864 s on 4 vCPUs (AMD EPYC).", "PBE0-D3(BJ) saddle search and vibrations, in the DFT code (57 atoms): 535 s on 32 vCPUs (AMD EPYC)."]}